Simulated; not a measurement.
{"formula": "Sc2HfNi4Ge4", "space_group": "Immm", "property": "orbital make-up of the electronic states", "method": {"name": "r²SCAN, with Löwdin's projections of the states", "program": "our DFT code", "known_error": "In our tests on 61 crystals, our DFT code and VASP agreed within 0.05 eV on a centre and 1 point on a share nine times in ten, but another choice of orbitals often changes a share by 10 to 60% of itself, and typically moves a centre by 0.1 eV, or by 0.3 for an early metal's d and 0.7 for a metal's p."}, "notes": ["Our DFT code projects the states on free atoms' orbitals, made orthogonal by Löwdin's method, and our own script averages over energy, so counts and shares are approximate.", "A shell's centre is the mean energy of the middle 80% of its filled states, over all its element's atoms, and its marks are the means around their 10% and 90% points. Its count includes its share of the bonds, so a formally empty shell has one too.", "Energies are from the Fermi level, and states are counted down to −12 eV, or −17 for Sc 3d, Hf 5d, Ge 4s and Ge 4p. A shell may have gaps between its marks, so its centre is a mean and needn't be a level. Weight in a distant band can pull a mark far out, and the centre too.", "Densities of states are of both spins, and are converged to about 5%, except beside narrow peaks and in dips. Those at the Fermi level are averaged over about 0.1 eV, so beside a steep edge they take in its tail.", "The rest of the states lies in shells that aren't named, such as most elements' outer s, or in no orbital, as between the atoms. Most metals' empty p shells aren't projected on, so their neighbours' counts and shares take in part of that weight.", "The d shell of Sc is wide enough to take in part of the neighbours' states, so its weight in the filled states and at the Fermi level can be too high.", "These states are calculated without spin–orbit coupling, which would split Hf 5d."], "structure": {"cell": {"a": 3.881, "b": 6.534, "c": 12.837}, "sites": [["Sc", "4i", 0, 0, 0.3727], ["Hf", "2b", 0, 0.5, 0.5], ["Ni", "8l", 0, 0.1966, 0.1778], ["Ge", "4g", 0, 0.2993, 0], ["Ge", "4j", 0.5, 0, 0.2174]], "relaxed_in": "r²SCAN", "starting_structure": "a calculated one from the Open Quantum Materials Database"}, "values": {"filled_shells": {"Sc 3d": {"electrons_per_atom": 1.9, "centre_eV": -2.32, "lower_mark_eV": -7.0, "upper_mark_eV": -0.4}, "Hf 5d": {"electrons_per_atom": 3.1, "centre_eV": -2.63, "lower_mark_eV": -7.5, "upper_mark_eV": -0.4}, "Ni 3d": {"electrons_per_atom": 8.9, "centre_eV": -2.11, "lower_mark_eV": -3.7, "upper_mark_eV": -0.9}, "Ge 4s": {"electrons_per_atom": 1.4, "centre_eV": -9.41, "lower_mark_eV": -10.9, "upper_mark_eV": -5.5}, "Ge 4p": {"electrons_per_atom": 3.2, "centre_eV": -3.51, "lower_mark_eV": -6.0, "upper_mark_eV": -0.9}}, "states_at_the_fermi_level_per_eV_per_atom": 0.61, "mean_states_per_eV_per_atom_in_ranges_from_the_fermi_level": {"−1.5 to 0 eV": 0.86, "−0.3 to 0 eV": 0.55, "0 to 0.3 eV": 0.42, "0 to 1.5 eV": 0.38}, "shares_at_the_fermi_level_percent": {"Ni 3d": 46, "Ge 4p": 18, "Sc 3d": 17, "Hf 5d": 14, "Ge 4s": 1, "the rest": 5}, "states_at_the_fermi_level_per_eV_per_atom_of_its_element": {"Sc 3d": 0.56, "Hf 5d": 0.91, "Ni 3d": 0.78, "Ge 4s": 0.016, "Ge 4p": 0.31}}, "ground_state": {"method": "r²SCAN", "program": "our DFT code", "energy_above_hull_meV_per_atom": 21, "magnetic_order": "none"}, "notes_on_the_results": {"notes": ["Within 1.5 eV of the Fermi level the density of states, per eV and atom and averaged over about 0.1 eV, is highest (1.86) at the lower end of that range. Within 1.5 eV of the Fermi level it is lowest (0.29) at +0.30 eV."]}, "run_times": {"this_property": ["Our DFT code, r²SCAN single point with density of states (11 atoms, 10×10×10 k-mesh, 18×18×18 k-mesh for the density of states): 75 s on 16 vCPUs (AMD EPYC)."]}}